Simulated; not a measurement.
{"formula": "Ba2CuO2F2", "space_group": "I4/mmm", "property": "magnetic ground state among collinear orders", "method": {"name": "r²SCAN", "program": "dft", "known_error": "On insulators without a U in our tests, it told rightly whether a magnet has a net moment or is an antiferromagnet in 124 of 135, missed measured ordered moments by 0.4 μB on average, and gave an order to 9 of 22 that really have none. Its competing phases and elements may have used one too. Put on one zero, their energies agreed within 0.13 meV per atom in nine of ten, but about one magnetic run in fifty ended in another state."}, "notes": ["The moments are spins alone, and a site's is that within a sphere whose radius is about 0.4 of its atom's shortest bond."], "caution": "Some of these results are doubtful; see the notes after them.", "structure": {"cell": {"a": 3.916, "c": 14.592}, "sites": [["Ba", "4e", 0, 0, 0.3716], ["Cu", "2a", 0, 0, 0], ["O", "4c", 0, 0.5, 0], ["F", "4e", 0, 0, 0.1842]], "relaxed_in": "r²SCAN", "starting_structure": "a calculated one from the Open Quantum Materials Database"}, "values": {"magnetic_order": "antiferromagnetic", "kind_of_order_is_decided_in_this_method": true, "net_moment_μB_per_formula_unit": 0.0, "site_moments_μB": {"Cu": [0.49, -0.49]}, "list_of_orders": [{"order": "the ground state's order (spins opposed in all of the Cu–Cu pairs at 3.91 Å)", "energy_meV_per_magnetic_atom": -66}, {"order": "parallel spins (0.1 μB on Cu)", "energy_meV_per_magnetic_atom": 0}, {"order": "no moments", "energy_meV_per_magnetic_atom": 5.2}]}, "ground_state": {"method": "r²SCAN", "program": "dft", "energy_above_hull_meV_per_atom": 7}, "notes_on_the_results": {"notes": ["By their coarse meshes of k-points, the list's energies can be several meV off.", "Spins are opposed in all of the Cu–Cu pairs at 3.92 Å and in none at 5.54 Å. The spins form alternating (110) layers, 2.8 Å apart. The pairs that O bridges at over 140° are Cu–O–Cu at 3.92 Å (180°), all opposed.", "This is the lowest state found from seven collinear starts. The list's distances and energies, per Cu, are from rougher runs with fewer k-points, on the structure relaxed from parallel spins. With the two compared states relaxed and with the full k-points, this state lies 63 meV per Cu below the state without moments. In the list, the states at 0 and +5.2 are metals.", "Without a U, the gap in r²SCAN of a compound with moments on an open d shell can be several times too narrow."]}}